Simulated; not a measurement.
{"formula": "Ba6Ni5O15", "space_group": "R32", "property": "electronic permittivity and Born charges", "method": {"name": "HSE06 perturbation theory, with the ions held, on the structure from r²SCAN+U (U = 2.4 eV on Ni), in its magnetic order", "program": "dft", "known_error": "In our tests of HSE06 on 15 magnetic insulators, beside four in which it gave no value or didn't finish, the electronic permittivity was typically 6% from the measured one, and no crystal's mean error was much over 10%, except in two compounds of Eu, whose values were 20 and 51% too high."}, "notes": ["The indices and the reflectance, at normal incidence, hold well below the gap and above the vibrations, and the polarisability is by Clausius and Mossotti's relation. A single permittivity is a mean over directions, and the single index and the reflectance follow from the mean electronic permittivity. The principal indices are listed lowest first, and the birefringence is their spread.", "Tensors have x along a and y in the plane of a and b, and a Born tensor is that of the atom at its site's listed position, with a row for each direction of the field. An element's sites are numbered in the structure's order.", "The structure's stability wasn't tested in HSE06.", "The remaining notes are on the crystal's structure and ground state.", "In our tests on oxides of divalent Mn or Ni, the gap in r²SCAN with a U was mostly too narrow, by up to 1.8 eV.", "r²SCAN+U can choose the wrong magnetic order, or give one to a crystal that really has none."], "caution": "Some of these results are doubtful; see the notes after them.", "structure": {"cell": {"a": 9.937, "c": 12.726}, "sites": [["Ba", "9d", 0.6487, 0, 0], ["Ba", "9e", 0.3356, 0, 0.5], ["Ni", "3a", 0, 0, 0], ["Ni", "6c", 0, 0, 0.2099], ["Ni", "6c", 0, 0, 0.4049], ["O", "9e", 0.8564, 0, 0.5], ["O", "18f", 0.0076, 0.1499, 0.6865], ["O", "18f", 0.014, 0.8596, 0.1239]], "relaxed_in": "r²SCAN+U (U = 2.4 eV on Ni)", "starting_structure": "a calculated one from the Materials Project"}, "values": {"electronic_permittivity": 5.05, "refractive_index": 2.25, "principal_refractive_indices": [2.094, 2.094, 2.527], "birefringence": 0.433, "reflectance_below_the_gap": 0.148, "electronic_polarisability_Å3_per_formula_unit": 49.8, "electronic_permittivity_tensor": [[4.39, 0, 0], [0, 4.39, 0], [0, 0, 6.39]], "born_charges_e": [{"site": "Ba1", "mean": 3.04, "tensor": [[3.08, 0, 0], [0, 3.28, -0.17], [0, -0.3, 2.75]]}, {"site": "Ba2", "mean": 2.96, "tensor": [[3.14, 0, 0], [0, 3.43, 0.56], [0, 0.73, 2.31]]}, {"site": "Ni1", "mean": 2.29, "tensor": [[1.04, 0, 0], [0, 1.04, 0], [0, 0, 4.78]]}, {"site": "Ni2", "mean": 2.54, "tensor": [[1.61, 0.03, 0], [-0.03, 1.61, 0], [0, 0, 4.41]]}, {"site": "Ni3", "mean": 2.7, "tensor": [[1.5, 0.05, 0], [-0.05, 1.5, 0], [0, 0, 5.09]]}, {"site": "O1", "mean": -1.99, "tensor": [[-2.27, 0, 0], [0, -0.97, 0.01], [0, -0.06, -2.72]]}, {"site": "O2", "mean": -2.15, "tensor": [[-1.53, 0.61, -0.01], [0.53, -2.22, 0.01], [0.13, -0.28, -2.7]]}, {"site": "O3", "mean": -1.98, "tensor": [[-1.6, 0.44, 0.18], [0.45, -1.91, -0.37], [0.43, -0.73, -2.43]]}]}, "ground_state": {"method": "r²SCAN+U", "program": "dft", "energy_above_hull_meV_per_atom": 0, "magnetic_order": "ferromagnetic", "kind_of_order_is_decided_in_this_method": false}, "notes_on_the_results": {"notes": ["Where the gap without exact exchange is narrow or closed, as it is here, HSE06's electronic permittivity can be far off.", "The remaining notes are on the crystal's structure and ground state.", "The magnetic order is undecided, since the lowest states are too close to rank with confidence. The spins lie 7.1 Å or more apart and hardly couple, so they would be paramagnetic at all but the lowest temperatures."]}, "run_times": {"this_property": ["HSE06 single point (26 atoms, 3×3×3 k-mesh, spin-polarised): 7.5 min on 16 vCPUs (Intel Xeon).", "HSE06 DFPT permittivity and Born charges with their ground state (26 atoms, 3×3×3 k-mesh, spin-polarised): 71 min on 16 vCPUs (AMD EPYC).", "Together these used 21 vCPU-hours."]}}